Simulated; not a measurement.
{"step": "cyclo[C(C(C)(CH3))CHCC(CH2)CHCH]* → cyclo[C(C(C)(CH3))CCC(CH2)CHCH]* + H*", "face": "Ru(0001)", "about": "Part of a network of reactions for the thermal atomic layer deposition of Ru on itself. The slab was cut from the crystal at rev-vdW-DF2's lattice (a = 2.711, c = 4.276 Å), and is 6.4 Å thick, with its lowest 50% of atoms held. In rev-vdW-DF2's tests of this slab with Cl, CO and an adatom, a finer k-mesh than the energies' moved an energy of adsorption by up to 0.01 eV (0.5%), a wider cell (where the site was the same) by 0.01 eV (0.6%), and more held layers by 0.07 eV (3.3%), where the percentages are of those energies' mean size.", "method": "Plane-wave PAW DFT in our DFT code. rev-vdW-DF2 made the structures and vibrations, from starts that learned potentials proposed, and r²SCAN+rVV10, optB88-vdW and RPBE are single points on those structures. optB88-vdW is close kin to rev-vdW-DF2, so their agreement shows little, and RPBE has no dispersion, so it binds large fragments too weakly. A star marks what is adsorbed. Each fragment is alone in its cell on a clean face, where a film that grows is crowded and rough. Energies are electronic, with no zero-point energy unless they say so. The slab is Ru100, with its lowest 50 atoms held, in a cell of 1.59 nm² by 25 Å, with a dipole correction. Its k-mesh is 2×2 shifted for structures and 3×3 shifted for energies, which are extrapolated from a Gaussian smearing of 0.2 eV. Each energy had a search for lower electronic states. rev-vdW-DF2's also tested for a magnet, and the other methods have spin only where it found one. Wavenumbers are with the slab held still, so by the reduced mass the stretch of a bond to one of its atoms is too low, by up to about half where that atom is much the lighter. Reactants and products are each at their lowest found, and apart, from runs that aren't among those timed here. Atoms count as bonded within 1.22 times the sum of their covalent radii plus 0.1 Å, and hollows of different stacking aren't told apart.", "search": "The learned potential PET-MAD began 18 scans and 40 guesses with the bonds half made, and refined the lowest, which it also tried at 24 other places. Another learned potential climbed from 32 copies of the lowest tops. DFT tried 3 of the lowest paths, and a lower one may exist. Moves between sites and conformers are taken to be faster than the step. One calculator jumped between all these structures, which is the likely cause of any warning on its trajectory's energy.", "known_errors": ["Against 15 barriers of small molecules on Ru, Rh, Ir and NiAl, derived from measurements (three are those of functionals that match molecular beams, one of them RPBE), the mean absolute error was 0.41 eV (46% of the mean size) in rev-vdW-DF2, 0.50 (55%) in r²SCAN+rVV10, 0.35 (39%) in optB88-vdW and 0.16 (18%) in RPBE. On average rev-vdW-DF2 put the 7 from the gas 0.56 eV (77%) too low, the 5 splittings on the surface 0.29 eV (31%) too low and the 3 recombinations 0.28 eV (22%) too high. In rev-vdW-DF2, 29 differences between them of over 0.2 eV (0.87 on average) were 58% off, and 86% had the right sign. So rev-vdW-DF2 missed our pass mark (0.2 eV and 25%, with differences under 50% off and 85% right in sign). RPBE met it. Trends between faces are barely tested. No measured case had a halogen, a precursor or a large ligand, or was on Mo or a silicide.", "A random 162 steps were searched again on PET-MAD alone, about three times as hard and from another seed. In rev-vdW-DF2 its top was over 0.1 eV lower (about 14% of a typical barrier) in 24, and that much higher in 11. Only 10 of the lower ones were converged saddles that lead to the products, and those were at most 0.5 eV lower.", "As a test of the program alone, VASP made r²SCAN+rVV10 single points on the same structures for 1099 steps of smaller fragments without spin. Its barriers differed from our DFT code's by a mean 0.004 eV (0.6% of their mean size), and by at most 0.03."], "outcome": "The top is a saddle that was converged on DFT's forces, with a negative curvature along its mode. DFT relaxations from its two sides gave the structures before and after it. Those could stop at 0.05 eV/Å, so either may be a shelf and no true minimum.", "top_above_the_reactants_eV": {"rev-vdW-DF2": 0.92, "r²SCAN+rVV10": 0.99, "optB88-vdW": 0.8, "RPBE": 0.58, "range": "0.41 eV, 50% of their mean size (0.19 eV without RPBE)"}, "reaction_energy_eV": {"rev-vdW-DF2": 0.3, "r²SCAN+rVV10": 0.34, "optB88-vdW": 0.18, "RPBE": -0.05, "range": "0.39 eV, 179% of their mean size (0.16 eV without RPBE)", "signs": "differ, but only by RPBE's"}, "rates": {"about": "By transition-state theory, at kT/h over the highest in free energy of the top and the two sides, with no tunnelling, diffusion or count of equivalent paths. Where two fragments meet, a constant is per site, and is to be multiplied by both coverages. The adsorbate's atoms vibrate harmonically on a rigid slab, with imaginary modes and those under 50 cm⁻¹ raised to that, which understates the entropy of what is loosely bound.", "°C": [200, 300, 400], "forward": {"rev-vdW-DF2_zero_point_change_to_the_top_eV": -0.09, "rev-vdW-DF2_prefactor_over_the_top_at_300_°C_per_s": "2.9e+13", "log10_rate_constant_per_s": {"rev-vdW-DF2": [4.5, 6.2, 7.3], "r²SCAN+rVV10": [3.8, 5.6, 6.8], "optB88-vdW": [5.8, 7.2, 8.2], "RPBE": [8.3, 9.2, 9.9], "range": [4.5, 3.6, 3.1], "range_without_RPBE": [2.0, 1.6, 1.4]}}, "backward": {"rev-vdW-DF2_zero_point_change_to_the_top_eV": 0.0, "rev-vdW-DF2_prefactor_over_the_top_at_300_°C_per_s": "9.4e+12", "log10_rate_constant_per_s": {"rev-vdW-DF2": [6.3, 7.5, 8.3], "r²SCAN+rVV10": [6.0, 7.2, 8.1], "optB88-vdW": [6.3, 7.5, 8.3], "RPBE": [6.3, 7.5, 8.3], "range": [0.3, 0.3, 0.2], "range_without_RPBE": [0.3, 0.3, 0.2]}}}, "in_rev-vdW-DF2": {"apart": {"cyclo[C(C(C)(CH3))CHCC(CH2)CHCH]*": "C to 3 Ru; C to 1 Ru (×5); C to 2 Ru (×2)", "cyclo[C(C(C)(CH3))CCC(CH2)CHCH]*": "C to 3 Ru (×2); C to 1 Ru (×3); C to 2 Ru", "H*": "H to 3 Ru"}, "along_the_path": {"before": {"eV_against_the_top_on_the_structures_mesh": -0.09, "parting_C8–H9_Å": 1.19, "bonded": "C to 3 Ru (×2); C to 1 Ru (×3); C to 2 Ru; H to 1 Ru"}, "top": {"eV_against_the_top_on_the_structures_mesh": 0.0, "parting_C8–H9_Å": 1.49, "bonded": "C to 3 Ru; C to 1 Ru (×3); C to 2 Ru (×2); H to 1 Ru"}, "after": {"eV_against_the_top_on_the_structures_mesh": -0.56, "parting_C8–H9_Å": 2.9, "bonded": "C to 3 Ru; C to 1 Ru (×3); C to 2 Ru (×2); H to 3 Ru"}}, "at_the_top": {"bonds_to_the_slab_Å": {"C1–Ru(s)": [1.98, 2.06, 2.06], "C2–Ru(s)": [2.33], "C8–Ru(s)": [2.1, 2.19], "H9–Ru(s)": [1.67], "C10–Ru(s)": [2.02, 2.4], "C11–Ru(s)": [2.39], "C12–Ru(s)": [2.21]}, "own_bonds_Å": {"C1–C2": 1.44, "C2–C3": 1.5, "C2–C7": 1.46, "C7–C8": 1.43, "C8–C10": 1.41, "C10–C11": 1.44, "C11–C12": 1.45, "C11–C15": 1.45, "C7–C17": 1.43, "C15–C17": 1.39}, "bader_charge_e": -1.09, "bader_charges_e": {"C1": -0.49, "C2": -0.06, "C3": 0.04, "C7": -0.03, "C8": -0.24, "C10": -0.27, "C11": -0.05, "C12": -0.15, "C15": -0.02, "C17": -0.02}, "work_function_eV": {"clean": 5.29, "with_it": 4.63}, "d_band_centre_of_the_bonded_atoms_when_clean_eV": -1.46, "largest_move_of_a_slab_atom_Å": 0.23, "wavenumbers_cm-1": "765i 80 103 131 156 193 219 238 257 319 329 382 416 449 475 516 524 568 592 633 681 691 706 736 764 817 909 922 949 962 1002 1007 1053 1119 1211 1233 1267 1284 1335 1342 1354 1401 1417 1425 1431 1478 1795 2921 2959 2982 3009 3065 3071 3086", "structure_Å": "C1 0.00 0.00 1.33; C2 -0.33 1.03 2.29; C3 0.66 1.62 3.26; H4 0.51 2.70 3.38; H5 0.54 1.14 4.25; H6 1.69 1.45 2.92; C7 -1.77 1.18 2.46; C8 -2.54 0.23 1.71; H9 -2.02 -1.16 1.79; C10 -3.95 0.25 1.65; C11 -4.69 1.24 2.39; C12 -6.14 1.23 2.30; H13 -6.68 2.03 2.83; H14 -6.62 0.25 2.42; C15 -3.91 2.17 3.17; H16 -4.44 2.93 3.76; C17 -2.52 2.13 3.23; H18 -1.99 2.86 3.84; Ru(s) -1.51 -0.85 0.22; Ru(s) 1.30 -0.85 0.10; Ru(s) -0.12 1.61 0.05; Ru(s) -2.82 1.53 -0.04; Ru(s) -4.30 -0.87 0.01; Ru(s) -5.58 1.55 0.20"}}, "notes": ["Whatever has over nine atoms other than H is in a wider cell than the rest. Each energy is taken against its own cell's clean slab."], "run_times": ["a search for a fragment's poses with the learned potential PET-MAD (118 atoms): 1,522 s on 16 vCPUs (AMD EPYC).", "a search for a step's saddles with the learned potential PET-MAD (118 atoms): 802 s on 16 vCPUs (AMD EPYC).", "rev-vdW-DF2 search for a saddle and its ends in our DFT code, with the learned potential PET-MAD choosing the steps, 2 runs (118 atoms): 1,050 to 1,966 s each on 16 vCPUs (AMD EPYC).", "rev-vdW-DF2 relaxation of a slab in our DFT code (100 atoms): 82 s on 16 vCPUs (AMD EPYC).", "rev-vdW-DF2 single point on a slab in our DFT code, with a search for lower electronic states, 3 runs (100 to 118 atoms): 47 to 1,216 s each on 16 vCPUs (AMD EPYC).", "r²SCAN+rVV10 single point on a slab in our DFT code, with a search for lower electronic states, 2 runs (100 to 118 atoms): 266 to 605 s each on 16 vCPUs (AMD EPYC).", "optB88-vdW single point on a slab in our DFT code, with a search for lower electronic states, 2 runs (100 to 118 atoms): 78 to 176 s each on 16 vCPUs (AMD EPYC).", "RPBE single point on a slab in our DFT code, with a search for lower electronic states, 2 runs (100 to 118 atoms): 54 to 128 s each on 16 vCPUs (AMD EPYC).", "searches for saddles and their ends with a learned potential, and not DFT (118 atoms): 25 s on one shared H100.", "rev-vdW-DF2 force constants of an adsorbate by finite differences in our DFT code, 3 runs (118 atoms): 1,614 to 1,750 s each on 16 vCPUs (AMD EPYC)."]}